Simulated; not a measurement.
{"formula": "C11H11NO4", "space_group": "P2_1", "property": "refractive index and optical absorption", "method": {"name": "r²SCAN+rVV10 by independent particles, moved to HSE06's gap, without excitons, local fields, phonons or spin–orbit coupling", "program": "dft", "known_error": "In our tests on three crystals of molecules or rare-gas atoms the refractive index was 6 to 9% too high, partly because their relaxed cells are denser than the measured ones."}, "notes": ["Local fields, which are strong in a molecule or a molecular ion, would lower the index most along its bonds, and can halve the birefringence, though they hardly changed a carbonate's.", "The onsets rest on HSE06's gap, which is too narrow in such crystals, and leave out excitons, which lower a real edge and so take back much of that error, or reverse it. In our two tests, that gap lay 0.3 and 0.4 eV above the measured edge of absorption.", "Coordinates of k are in the reciprocal axes of the conventional cell.", "The remaining notes are on the crystal's structure and ground state.", "In a crystal of molecules, the gap in r²SCAN+rVV10 was typically 35 to 45% narrower than by G₀W₀ in our tests."], "structure": {"cell": {"a": 8.059, "b": 5.922, "c": 10.663, "beta": 107.33}, "sites": [["C", "2a", 0.0227, 0, 0.3275], ["C", "2a", 0.0277, 0.2263, 0.159], ["C", "2a", 0.1124, 0.3584, 0.2872], ["C", "2a", 0.1603, 0.7954, 0.9058], ["C", "2a", 0.3059, 0.3915, 0.3132], ["C", "2a", 0.3417, 0.1009, -0.0011], ["C", "2a", 0.3633, 0.593, 0.2723], ["C", "2a", 0.3417, 0.9579, 0.657], ["C", "2a", 0.4264, 0.2239, 0.3701], ["C", "2a", 0.398, 0.7569, 0.6158], ["C", "2a", 0.461, 0.1267, 0.7122], ["H", "2a", 0.05, 0.5224, 0.2846], ["H", "2a", 0.0599, 0.2518, 0.4691], ["H", "2a", 0.1, 0.2402, 0.0881], ["H", "2a", 0.2051, 0.9851, 0.6452], ["H", "2a", 0.2694, 0.7237, 0.2286], ["H", "2a", 0.3282, 0.2835, -0.0069], ["H", "2a", 0.3049, 0.6258, 0.5716], ["H", "2a", 0.3845, 0.0681, 0.4049], ["H", "2a", 0.3886, 0.044, 0.1006], ["H", "2a", 0.4289, 0.0428, 0.9455], ["H", "2a", 0.4163, 0.2843, 0.7428], ["O", "2a", 0.0287, 0.9963, 0.2005], ["O", "2a", 0.0149, 0.3315, 0.621], ["O", "2a", 0.1685, 0.0126, 0.9379], ["O", "2a", 0.2828, 0.6693, 0.9244], ["N", "2a", 0.0649, 0.2068, 0.3779]], "relaxed_in": "r²SCAN+rVV10", "starting_structure": "a measured one from the Crystallography Open Database"}, "values": {"refractive_index_at_long_wavelengths": 1.69, "electronic_permittivity": 2.87, "refractive_index_at_589_nm": 1.72, "refractive_index_at_589_nm_by_polarisation": {"at 7° from c": 1.59, "nearly perpendicular to the bc plane": 1.77, "along b": 1.79}, "birefringence_at_long_wavelengths": 0.182, "birefringence_at_589_nm": 0.2, "abbe_number": 33, "onset_of_direct_absorption_at_1_per_μm_eV": 5.4, "onset_above_band_gap_eV": 0.05, "onset_of_direct_absorption_at_10_per_μm_eV": 5.44, "direct_absorption_at_589_nm_per_μm": 0, "efficiency_of_an_ideal_solar_cell_0.5_μm_thick_by_direct_absorption_percent": 0.0}, "ground_state": {"method": "r²SCAN+rVV10", "program": "dft", "energy_above_hull_meV_per_atom": 205, "magnetic_order": "none"}, "notes_on_the_results": {"notes": ["Every transition is moved up by 0.82 eV, which makes the least direct gap 5.40 eV, as in HSE06. The band gap in HSE06 is 5.35 eV, and without phonons nothing is absorbed between the two.", "The transition across r²SCAN+rVV10's least direct gap, at the zone-boundary point k = (0.5, 0, 0), is allowed: its Kane energy 2|p|²/m is 1.05 eV, as a mean over polarisations.", "Some polarisation reaches 1 per μm at 5.40 eV, and at 5.62 eV all of them do, a spread of 0.23 eV. The first polarisation lies along b and the last at 29° from c, 90° apart.", "Up to 12 eV, the mean ε₂, smoothed by 0.1 eV, has peaks of 5.4 at 6.1 eV, 1.6 at 7.8 eV, 1.7 at 8.7 eV and 1.3 at 10.0 eV.", "The remaining notes are on the crystal's structure and ground state.", "Its volume ends 5% smaller than in the measured structure from which it began. The calculation leaves out thermal and zero-point expansion."]}, "run_times": {"this_property": ["HSE06 single point with band energies (54 atoms, 12 k-points, bands at 7 k-points): 52 s on 16 vCPUs (Intel Xeon).", "r²SCAN+rVV10 single point with independent-particle optics (54 atoms, 36 k-points, 18-point k-mesh for the optics, 207 bands, k·p interpolation between the k-points): 33 s on 16 vCPUs (Intel Xeon).", "r²SCAN+rVV10 single point with independent-particle optics (54 atoms, 36 k-points, 1 k-point for the optics, 85 empty bands): 37 s on 16 vCPUs (Intel Xeon).", "Together these used 33 vCPU-minutes."]}}